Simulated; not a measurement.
{"formula": "LaRhIn2", "space_group": "Cmcm", "property": "plasma frequency and Fermi velocity", "method": {"name": "r²SCAN", "program": "The DFT code and BoltzTraP2 26.3.1", "known_error": "In our tests on 28 metals, its plasma frequencies missed the measured ones by 13% in the median and were mostly too high, most of all in the magnets Fe and FeSn, at 1.7 and 2.6 times the measured."}, "notes": ["BoltzTraP2 interpolated the bands from 1400 irreducible k-points. The sums over the Fermi surface are at 300 K, without spin–orbit coupling. The plasma frequency is Drude's, unscreened. All electrons are taken to have one mean free path λ, which isn't calculated. Correlations that make electrons heavier are left out."], "values": {"plasma_frequency_eV": 3.76, "rms_fermi_velocity_1e5_m_per_s": 5.51, "resistivity_times_mean_free_path_1e-16_ohm_m2": 20.0, "lowest_plasma_frequency_eV": 3.6, "highest_plasma_frequency_eV": 4.0, "resistivity_times_mean_free_path_along_best_axis_1e-16_ohm_m2": 17.3, "resistivity_times_mean_free_path_along_worst_axis_1e-16_ohm_m2": 22.0}, "structure": {"cell": {"a": 4.582, "b": 10.181, "c": 7.968}, "sites": [["La", "4c", 0, 0.0605, 0.25], ["Rh", "4c", 0, 0.7997, 0.25], ["In", "8f", 0, 0.3494, 0.0496]], "relaxed_in": "r²SCAN", "starting_structure": "a measured one from the Crystallography Open Database"}, "ground_state": {"method": "r²SCAN", "program": "dft", "energy_above_hull_meV_per_atom": 0, "magnetic_order": "none"}, "notes_on_the_results": {"notes": ["The plasma frequency is 4.00 eV along c, 3.65 along a and 3.60 along b, with a root mean square of 3.76.", "The resistivity times λ is 17.3 × 10⁻¹⁶ Ω m² along c, 21.3 along b and 22.0 along a, with a harmonic mean of 20.0."]}, "run_times": {"this_property": ["r²SCAN single point with band energies (8 atoms, 240 k-points, bands at 75 k-points): 12 s on 4 vCPUs (AMD EPYC).", "r²SCAN single point with band energies, 6 runs (8 atoms, 240 k-points): from 8 s (bands at 320 k-points) to 46 s (bands at 1,400 k-points) on 16 vCPUs (AMD EPYC), summing to 1.7 min.", "BoltzTraP2, band interpolation and Boltzmann transport, 4 runs (8 atoms, 5 bands): from 4 s (75 irreducible k-points) to 14 s (1,400 irreducible k-points) on 4 vCPUs (AMD EPYC), summing to 28 s.", "Together these used 30 vCPU-minutes."]}}